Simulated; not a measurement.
{"formula": "Sr6ZrO8", "space_group": "Fm-3m", "property": "point defect", "of": {"defect": "interstitial Sr"}, "method": {"name": "HSE06 supercell at one k-point, with the atoms held where r²SCAN left them after a search in PBEsol, and corrected for its size", "program": "VASP 6.6.1, with our DFT code for the band gap and the permittivities, and pydefect 0.10.1 for the correction", "known_error": "This sort of defect wasn't checked systematically, but donors' levels deeper than 0.1 eV were 0.3 eV from measured ones on average, and anion vacancies' 0.5 eV."}, "notes": ["Each charge's spin was chosen at a k-point that splits degenerate levels, and in PBEsol unless another came close there, so a higher one may be the true one. Only its likeliest places were calculated, so a lower one may have been missed. Only the nearest neighbours are listed, so longer bonds may be left out.", "The remaining notes are on the crystal's structure and ground state.", "The gap in r²SCAN is typically 20 to 30% too narrow, by our tests."], "caution": "Some of these results are doubtful; see the notes after them.", "structure": {"cell": {"a": 10.145}, "sites": [["Sr", "24d", 0, 0.25, 0.25], ["Zr", "4a", 0, 0, 0], ["O", "8c", 0.25, 0.25, 0.25], ["O", "24e", 0.211, 0, 0]], "relaxed_in": "r²SCAN", "starting_structure": "a calculated one from the Alexandria database"}, "values": {"host_band_gap_eV": 5.3, "stable_charges": null, "transition_levels": [{"charges": "+2/0", "above_valence_band_eV": null, "below_conduction_band_eV": null}]}, "ground_state": {"method": "r²SCAN", "program": "our DFT code", "energy_above_hull_meV_per_atom": 19, "magnetic_order": "none"}, "notes_on_the_results": {"notes": ["Charges from +2 to −2 were calculated, in a supercell of 60 atoms whose images lie 10.1 Å apart. There, at one mean-value k-point, away from Γ, VASP relaxed 14 defect structures with PBEsol, and then, with r²SCAN, the best at each charge that the defect held. A relaxation stops, often at its first step in the second functional, once it is predicted to gain under 4 meV more in the first or 8 meV in the second, and that gain is counted. One that runs out of steps may have up to 50 meV left. The size correction (after Kumagai and Oba) uses a static permittivity of 13.7.", "VASP then ran HSE06 on four of the defect's structures and on the perfect cell, with the atoms held. Those are the states that were stable in r²SCAN or might become so, and the hybrid hasn't tested any other charge. The valence-band top is the perfect cell's highest level, moved by r²SCAN's step from its k-point to the true top, and the gap of 5.3 eV is HSE06's by our DFT code.", "A carrier is widely spread in the hybrid. In so small a cell its exchange with itself and the size correction then make its level too deep, so that isn't settled.", "A charge of −1 isn't counted, since its last carriers are probably the band's own, which only so small a cell holds near the defect.", "As the Fermi level rises through the gap, the defect's charge seems to go from +2 to 0, then −1. (+2/0) isn't settled: at a charge of +1, the search for a trapped electron found only one that has at most a quarter of its orbital on any one atom, and whose depth this method can't give. Such a carrier can still be a small polaron that one atom shares with its neighbours. By r²SCAN or r²SCAN+rVV10, with the self-interaction taken out, most that we examined had over two thirds of their orbital on seven atoms. Whatever that state's energy, the charges +2 and 0 cross 4.91 eV above the valence-band top and 0.39 eV below the conduction-band bottom. The charge of 0 may not be stable at all, since the state at a charge of +1 may lie lower. (0/−1) isn't settled, and came out 5.25 eV above the valence-band top and 0.05 eV below the conduction-band bottom.", "Counting from the valence-band top, the study from r²SCAN's energies, in the same gap, has (+2/0) unsettled at 5.02 eV. Not all of that study's levels are settled.", "At a charge of +2, it has 6 O at 2.51 to 2.88 Å. At a charge of 0, with two unpaired electrons, it has 6 O at 2.82 Å. At a charge of −1, with three unpaired electrons, it has 6 O at 2.83 Å.", "At a charge of 0 and −1 a carrier has a wide orbital, which in so small a cell gains up to 0.13 eV too much by exchange with itself, so it may be bound that much less.", "At a charge of −1 the defect has more electrons than its kind usually holds. The extra electrons may be trapped on the host's atoms beside it, and no run shows whether they would be lower if trapped far away.", "HSE06 often makes so wide a gap too narrow, by a few tenths of an eV or, in the widest, by over 2 eV, so levels may lie further from one edge or both than is given, and one just inside the true gap may be missed."]}, "run_times": {"this_property": ["Our DFT code, r²SCAN single point (15 atoms, 4×4×4 k-mesh): 7 s on 4 vCPUs (Intel Xeon 6975P-C).", "Our DFT code, HSE06 single point with band energies (15 atoms, 3×3×3 k-mesh, bands at 1 k-point): 19 s on 16 vCPUs (AMD EPYC).", "Our DFT code, r²SCAN single point with band energies (15 atoms, 4×4×4 k-mesh, bands at 4 k-points): 6 s on 4 vCPUs (Intel Xeon).", "Our DFT code, r²SCAN DFPT Γ-point phonons, permittivity and Born charges with their ground state (15 atoms, 4×4×4 k-mesh, further k-points of its own for the field's response): 73 s on 4 vCPUs (AMD EPYC 9R45).", "pydefect, finite-size charge corrections, 26 runs: 2 to 4 s each on 4 vCPUs, summing to 61 s.", "Its runs, timed or not, include those on the perfect crystal, and the semilocal search for the defect's structures."]}}